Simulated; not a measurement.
{"formula": "BaAg2GeS4", "space_group": "I222", "property": "spin–orbit splittings at the band edges", "method": {"name": "r²SCAN with spin–orbit coupling", "program": "dft", "known_error": "In our tests on 11 semiconductors with no atom heavier than tellurium, r²SCAN's split-off energies were typically 5% under the measured ones (in Carrier and Wei, arXiv:cond-mat/0403409), while its gaps are usually too narrow, and its spin splittings have had only one test against measurement (Sakano et al., arXiv:1205.3005)."}, "notes": ["The bands, and so the gap, were made self-consistent with spin–orbit coupling, with no atom moved.", "Coordinates of k are in the reciprocal axes of the conventional cell.", "The remaining notes are on the crystal's structure and ground state.", "r²SCAN puts Cu's and Ag's filled d levels too high, so such a compound's gap is typically 0.6 to 1.1 eV too narrow, and can close."], "values": {"r²SCAN_gap_without_the_coupling_eV": 1.08, "r²SCAN_gap_with_the_coupling_eV": 1.07, "valence_top_at": "zone-boundary point k = (0, 0, 1)", "conduction_bottom_at": "Γ", "valence_spin_splitting_meV": 0, "valence_spin_splitting_coefficient_α_eV_Å": 0.06, "conduction_spin_splitting_meV": 0, "conduction_spin_splitting_coefficient_α_eV_Å": "under 0.05"}, "measured": ["Measured on Ag2BaGeS4 (tetragonal, I-42m): band gap 2.12 eV.", "Measured on Ag2BaGeS4 (tetragonal, I-42m): band gap 2.02 eV."], "structure": {"cell": {"a": 6.743, "b": 7.038, "c": 8.059}, "sites": [["Ag", "4i", 0, 0, 0.3063], ["Ba", "2b", 0.5, 0, 0], ["Ge", "2d", 0, 0.5, 0], ["S", "8k", 0.1896, 0.315, 0.1577]], "relaxed_in": "r²SCAN", "starting_structure": "a calculated one from the Open Quantum Materials Database"}, "ground_state": {"method": "r²SCAN", "program": "dft", "energy_above_hull_meV_per_atom": 0, "magnetic_order": "none"}, "notes_on_the_results": {"notes": ["Without the coupling, neither edge is a threefold level that lies clear of the other bands, so no split-off energy is given.", "Spins at the valence edge: the band's two branches lie within 1 meV of each other. Near the zone-boundary point k = (0, 0, 1) they part by 2αk, with a linear coefficient α of 0.06 eV Å along [0 0 1] and under 0.05 across it. The spins point towards the point or away from it, in a radial pattern, one way where k lies along [0 0 1] and the other way where it lies across that. Their component along any one axis makes up at most 83% of their squared length, with each direction of k weighted by its splitting squared. Rashba's pattern makes up 0% of the spins' squared length, with the same weights.", "Spins at the conduction edge: the band's two branches lie within 1 meV of each other. Near Γ they have no splitting that is linear in k, or one with a coefficient under 0.05 eV Å. The fit gives about 0.018, which is too small to be resolved here."]}, "run_times": {"this_property": ["r²SCAN+SOC single point with band energies (8 atoms, 4×4×4 k-mesh, with a search for the band edges over many further k-points): 24 s on 16 vCPUs (AMD EPYC)."]}}